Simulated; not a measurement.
{"material": "Na(110) on Mo₂N(100) (anti-anatase structure)", "family": "metal films on ceramics with which they would react", "design": {"metal": "Na(110)", "substrate": "Mo2N(100)"}, "interface": "Na(110) on Mo₂N(100) (anti-anatase structure)", "metal_structure": "bcc", "model": "A clean film on a clean face, at 0 K. It is strained to a common cell with at least six of its atoms to a layer, and never to a smaller one or a multiple of that, even where the two lattices match, so it usually meets the face at many different sites. The work of adhesion is the work to part them, or twice the metal's surface energy if that is less. The contact angle follows from it by the Young–Dupré equation.", "method": "r²SCAN+rVV10 with PAW at 450 eV, in the DFT code. The learned potential PET-MAD searched for the face's reconstruction and the film's placing, and DFT relaxed the lowest that it found, with the ceramic's lower half held and the film's outer layers rigid. There is no dipole correction. Each material's crystal and surface energy, and an insulator's band edges, were calculated once beforehand, and aren't among this design's timed runs.", "check_against_measurements": {"summary": "This method failed its check. On 45 pairs that would react, changes in the work of adhesion were 1.3 J/m² from those of liquid drops, mostly read at second hand, where 0.45 was allowed and predicting none gives 0.94. Under half of the large changes had the right sign. The drops' works were divided by 0.78, for temperature. A real drop lies on the products of its reaction, while this film lies on the unreacted crystal. The angle was not scored, and the height and any barrier are unchecked.", "properties": {}}, "work_of_adhesion_J_per_m2": 0.53, "work_to_part_J_per_m2": 1.11, "work_to_part_before_sides_relax_J_per_m2": 1.18, "work_to_part_by_PET_MAD_J_per_m2": 0.84, "given_back_as_sides_relax_J_per_m2": {"film": 0.05, "ceramic": 0.02}, "contact_angle_degrees": 0, "metal_surface_energy_J_per_m2": 0.26, "ceramic_surface_energy_mean_of_both_faces_J_per_m2": 2.39, "first_layer_above_highest_ceramic_atom_angstrom": 2.54, "first_layer_to_nearest_ceramic_atom": {"Na–Mo": {"least_angstrom": 3.14, "mean_angstrom": 3.17, "film_atoms": 8, "film_atoms_near_the_least": 8, "near_means_within_angstrom": 0.35}, "Na–N": {"least_angstrom": 2.56, "mean_angstrom": 3.06, "film_atoms": 8, "film_atoms_near_the_least": 4, "near_means_within_angstrom": 0.35}}, "in_the_top_angstrom_of_a_cell_of_the_bare_face": "2 N and 4 Mo", "area_angstrom2": 100.7, "film_principal_strains": [0.0092, -0.0042], "angle_as_laid_between_film_shortest_in_plane_bond_and_face_shortest_repeat_degrees": 54.4, "k_mesh": [6, 1, 1], "crystals": ["Mo₂N is indexed in I41/amd, with a = 4.248 Å, c = 7.903 Å, as DFT relaxed it. It started from the Crystallography Open Database's entry 1541975, which PET-MAD relaxed first."], "structure_relaxed_by_PET_MAD": {"cell_angstrom": [[4.248, 0.0, 0.0], [0.0, 23.71, 0.0], [0.0, 0.0, 29.205]], "elements": ["Mo", "Mo", "Mo", "Mo", "Mo", "Mo", "Mo", "Mo", "Mo", "Mo", "Mo", "Mo", "N", "N", "N", "N", "N", "N", "Mo", "Mo", "Mo", "Mo", "Mo", "Mo", "Mo", "Mo", "Mo", "Mo", "Mo", "Mo", "N", "N", "N", "N", "N", "N", "Mo", "Mo", "Mo", "Mo", "Mo", "Mo", "Mo", "Mo", "Mo", "Mo", "Mo", "Mo", "N", "N", "N", "N", "N", "N", "Mo", "Mo", "Mo", "Mo", "Mo", "Mo", "Mo", "Mo", "Mo", "Mo", "Mo", "Mo", "N", "N", "N", "N", "N", "N", "Na", "Na", "Na", "Na", "Na", "Na", "Na", "Na", "Na", "Na", "Na", "Na", "Na", "Na", "Na", "Na", "Na", "Na", "Na", "Na", "Na", "Na", "Na", "Na", "Na", "Na", "Na", "Na", "Na", "Na", "Na", "Na"], "positions_angstrom": [[2.125, 7.918, 5.732], [2.125, 15.821, 5.732], [2.125, 0.014, 5.732], [2.125, 4.14, 5.71], [2.125, 12.043, 5.71], [2.125, 19.947, 5.71], [0.0, 1.969, 5.732], [0.0, 9.873, 5.732], [0.0, 17.776, 5.732], [0.001, 5.746, 5.711], [0.001, 13.65, 5.711], [0.001, 21.553, 5.711], [2.124, 2.104, 5.5], [2.124, 10.008, 5.5], [2.124, 17.911, 5.5], [0.001, 23.587, 5.5], [0.001, 7.781, 5.5], [0.001, 15.684, 5.5], [0.0, 3.841, 7.729], [0.0, 11.745, 7.729], [0.0, 19.648, 7.729], [0.0, 0.11, 7.729], [0.0, 8.014, 7.729], [0.0, 15.917, 7.729], [2.124, 6.038, 7.729], [2.124, 13.941, 7.729], [2.124, 21.845, 7.729], [2.124, 1.866, 7.729], [2.124, 9.769, 7.729], [2.124, 17.672, 7.729], [0.0, 5.928, 7.729], [0.0, 13.831, 7.729], [0.0, 21.734, 7.729], [2.124, 3.952, 7.729], [2.124, 11.855, 7.729], [2.124, 19.758, 7.729], [2.132, 7.673, 9.832], [2.112, 15.573, 9.835], [2.131, 23.484, 9.83], [2.118, 4.024, 9.961], [2.117, 11.925, 9.955], [2.144, 19.825, 9.957], [-0.009, 2.218, 9.835], [0.01, 10.118, 9.832], [0.006, 18.017, 9.831], [-0.007, 5.861, 9.957], [-0.006, 13.761, 9.965], [0.02, 21.671, 9.96], [2.116, 1.904, 9.838], [2.133, 9.804, 9.835], [2.126, 17.704, 9.832], [0.001, 0.084, 9.829], [0.005, 7.984, 9.834], [-0.014, 15.884, 9.836], [-0.054, 3.993, 11.923], [-0.013, 11.886, 11.905], [0.049, 19.804, 11.916], [0.009, 0.191, 11.854], [0.033, 8.093, 11.861], [-0.038, 15.993, 11.864], [2.108, 5.89, 11.903], [2.073, 13.785, 11.922], [2.175, 21.684, 11.915], [2.09, 1.792, 11.866], [2.157, 9.697, 11.86], [2.124, 17.598, 11.858], [-0.017, 6.091, 12.189], [-0.041, 13.985, 12.202], [0.045, 21.901, 12.188], [2.08, 3.794, 12.206], [2.107, 11.692, 12.201], [2.168, 19.591, 12.196], [2.88, 7.442, 14.634], [5.744, 4.243, 14.69], [3.601, 13.464, 14.705], [4.972, 10.263, 14.63], [2.892, 19.181, 14.638], [5.601, 16.231, 14.699], [3.457, 25.165, 14.719], [4.932, 22.183, 14.644], [5.255, 7.131, 17.733], [3.282, 4.183, 17.768], [5.403, 13.037, 17.747], [3.128, 10.097, 17.755], [5.226, 18.99, 17.748], [3.252, 16.002, 17.791], [5.375, 24.922, 17.783], [3.089, 21.926, 17.743], [3.184, 7.108, 20.729], [5.308, 4.145, 20.729], [3.184, 13.036, 20.729], [5.308, 10.072, 20.729], [3.184, 18.964, 20.729], [5.308, 16.0, 20.729], [3.184, 24.891, 20.729], [5.308, 21.927, 20.729], [5.308, 7.108, 23.705], [3.184, 4.145, 23.705], [5.308, 13.036, 23.705], [3.184, 10.072, 23.705], [5.308, 18.964, 23.705], [3.184, 16.0, 23.705], [5.308, 24.891, 23.705], [3.184, 21.927, 23.705]]}, "structure_relaxed_by_DFT": {"cell_angstrom": [[4.248, 0.0, 0.0], [0.0, 23.71, 0.0], [0.0, 0.0, 29.205]], "elements": ["Mo", "Mo", "Mo", "Mo", "Mo", "Mo", "Mo", "Mo", "Mo", "Mo", "Mo", "Mo", "N", "N", "N", "N", "N", "N", "Mo", "Mo", "Mo", "Mo", "Mo", "Mo", "Mo", "Mo", "Mo", "Mo", "Mo", "Mo", "N", "N", "N", "N", "N", "N", "Mo", "Mo", "Mo", "Mo", "Mo", "Mo", "Mo", "Mo", "Mo", "Mo", "Mo", "Mo", "N", "N", "N", "N", "N", "N", "Mo", "Mo", "Mo", "Mo", "Mo", "Mo", "Mo", "Mo", "Mo", "Mo", "Mo", "Mo", "N", "N", "N", "N", "N", "N", "Na", "Na", "Na", "Na", "Na", "Na", "Na", "Na", "Na", "Na", "Na", "Na", "Na", "Na", "Na", "Na", "Na", "Na", "Na", "Na", "Na", "Na", "Na", "Na", "Na", "Na", "Na", "Na", "Na", "Na", "Na", "Na"], "positions_angstrom": [[2.125, 7.918, 5.732], [2.125, 15.821, 5.732], [2.125, 0.014, 5.732], [2.125, 4.14, 5.71], [2.125, 12.043, 5.71], [2.125, 19.947, 5.71], [0.0, 1.969, 5.732], [0.0, 9.873, 5.732], [0.0, 17.776, 5.732], [0.001, 5.746, 5.711], [0.001, 13.65, 5.711], [0.001, 21.553, 5.711], [2.124, 2.104, 5.5], [2.124, 10.008, 5.5], [2.124, 17.911, 5.5], [0.001, 23.587, 5.5], [0.001, 7.781, 5.5], [0.001, 15.684, 5.5], [0.0, 3.841, 7.729], [0.0, 11.745, 7.729], [0.0, 19.648, 7.729], [0.0, 0.11, 7.729], [0.0, 8.014, 7.729], [0.0, 15.917, 7.729], [2.124, 6.038, 7.729], [2.124, 13.941, 7.729], [2.124, 21.845, 7.729], [2.124, 1.866, 7.729], [2.124, 9.769, 7.729], [2.124, 17.672, 7.729], [0.0, 5.928, 7.729], [0.0, 13.831, 7.729], [0.0, 21.734, 7.729], [2.124, 3.952, 7.729], [2.124, 11.855, 7.729], [2.124, 19.758, 7.729], [2.13, 7.713, 9.843], [2.107, 15.608, 9.849], [2.135, 23.523, 9.845], [2.104, 4.037, 9.938], [2.119, 11.935, 9.932], [2.151, 19.837, 9.938], [-0.017, 2.174, 9.847], [0.007, 10.069, 9.841], [0.009, 17.969, 9.842], [-0.009, 5.848, 9.933], [-0.019, 13.746, 9.938], [0.028, 21.657, 9.939], [2.106, 1.949, 9.887], [2.138, 9.846, 9.885], [2.129, 17.746, 9.875], [0.008, 0.037, 9.876], [0.012, 7.938, 9.884], [-0.018, 15.834, 9.888], [-0.056, 3.955, 11.936], [-0.0, 11.857, 11.919], [0.049, 19.769, 11.932], [-0.007, 0.196, 11.89], [0.048, 8.097, 11.902], [-0.036, 16.003, 11.91], [2.118, 5.919, 11.92], [2.07, 13.823, 11.937], [2.178, 21.719, 11.934], [2.092, 1.775, 11.908], [2.173, 9.68, 11.903], [2.111, 17.58, 11.888], [-0.02, 6.049, 12.12], [-0.053, 13.947, 12.14], [0.061, 21.861, 12.135], [2.068, 3.83, 12.139], [2.112, 11.73, 12.117], [2.182, 19.626, 12.134], [2.848, 7.433, 14.67], [5.759, 4.232, 14.652], [3.632, 13.475, 14.65], [4.942, 10.268, 14.672], [2.758, 19.291, 14.631], [5.679, 16.224, 14.763], [3.511, 25.172, 14.778], [4.856, 22.113, 14.622], [5.263, 7.142, 17.746], [3.285, 4.185, 17.726], [5.42, 13.072, 17.693], [3.145, 10.103, 17.776], [5.2, 19.014, 17.722], [3.255, 16.036, 17.808], [5.383, 24.935, 17.799], [3.084, 21.969, 17.716], [3.19, 7.111, 20.674], [5.314, 4.147, 20.674], [3.19, 13.038, 20.674], [5.314, 10.075, 20.674], [3.19, 18.966, 20.674], [5.314, 16.002, 20.674], [3.19, 24.893, 20.674], [5.314, 21.93, 20.674], [5.314, 7.111, 23.651], [3.19, 4.147, 23.651], [5.314, 13.038, 23.651], [3.19, 10.075, 23.651], [5.314, 18.966, 23.651], [3.19, 16.002, 23.651], [5.314, 24.893, 23.651], [3.19, 21.93, 23.651]]}, "work_of_adhesion_is_capped": "The calculated work to part is larger than the metal's own work of cohesion, so the work of adhesion is the latter. The work to part is the interface's, and a margin of under about 0.1 J/m² doesn't settle which would break first.", "notes_on_the_results": {"warnings": ["By PET-MAD's energies of known phases, these two would react, by 0.08 eV an atom. This is their contact before any new phase has grown."]}, "run_times": ["search of a film's placings with PET-MAD (104 atoms): 65 s on 16 vCPUs (AMD EPYC).", "r²SCAN+rVV10 relaxation of a slab, 5 runs (32 to 104 atoms): 16 to 157 s each on 16 vCPUs (AMD EPYC)."]}